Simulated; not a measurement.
{"formula": "Fe4Ni5", "space_group": "Immm", "property": "magnetocrystalline anisotropy and orbital moments", "method": {"name": "r²SCAN with spin–orbit coupling, in the projected form, by second variation, summed by tetrahedra, without the spins' canting", "program": "dft", "known_error": "On 20 ferromagnetic metals in our tests, given their measured structures and orders, it had the measured easy direction for 16 and the anisotropy constant within a factor of two for 10, but another order can reverse its sign. r²SCAN has no unique form for spins that can tilt. On 60 random magnets with small cells, in the DFT code but with smearing, older PAW data and coarser k-meshes, the spin–orbit part in its multicollinear form, which we trust less, differed from the projected form's by a median of 21%, and had the other sign for 6."}, "notes": ["The anisotropy field is 2K/M, the magnetic hardness is √(K/μ₀M²), and the bound on the energy product is for a coercivity as large as that field.", "The anisotropy is for 0 K, and includes the dipolar energy. We haven't tested the orbital moments against measurements.", "An element's sites are numbered as they come in the structure.", "The remaining notes are on the crystal's structure and ground state.", "r²SCAN puts the magnetic metals Cr, Fe and Co too low in energy beside many of their compounds, so one that has been made can seem unstable, most of all where that element is among its competing phases.", "r²SCAN can give a metal moments that are too large, or that the real one lacks, and can choose the wrong order."], "caution": "The crystal's structure or ground state is in some doubt; see the notes after the results.", "structure": {"cell": {"a": 2.599, "b": 8.678, "c": 8.961}, "sites": [["Fe", "8l", 0, 0.3461, 0.318], ["Ni", "2a", 0, 0, 0], ["Ni", "4g", 0, 0.3004, 0], ["Ni", "4i", 0, 0, 0.3625]], "relaxed_in": "r²SCAN", "starting_structure": "a calculated one from the Alexandria database"}, "values": {"anisotropy_constant_MJ_per_m3": 0.72, "anisotropy_energy_meV_per_magnetic_atom": 0.05, "easy_axis": "a", "hard_axis": "c", "direction_is_clear_of_the_k_point_error": true, "anisotropy_field_T": 1.0, "magnetic_hardness_parameter": 0.54, "bound_on_the_energy_product_kJ_per_m3": 608, "spin_magnetisation_T": 1.75, "orbital_moments_μB": {"spins along a": {"Fe": 0.046, "Ni1": 0.046, "Ni2": 0.05, "Ni3": 0.048}, "spins along b": {"Fe": 0.048, "Ni1": 0.048, "Ni2": 0.053, "Ni3": 0.048}}}, "ground_state": {"method": "r²SCAN", "program": "dft", "energy_above_hull_meV_per_atom": 88, "magnetic_order": "ferromagnetic"}, "notes_on_the_results": {"notes": ["Spin–orbit coupling is added to the collinear state by second variation. In r²SCAN the spin moments within atomic spheres are Fe 2.99, Ni1 0.86, Ni2 0.81, Ni3 0.76 μB. The magnetic atoms are taken to be those of Fe, Ni1, Ni2 and Ni3.", "The easiest direction is a. Spins along b cost 0.050 meV per magnetic atom more, and along c, the hardest, 0.062. The barrier between the first two is K = 0.72 MJ/m³, to within about 0.02 from the k-points and how they are summed.", "In meV per magnetic atom, the energy along b less that along a is made of +0.044 from spin–orbit coupling in second variation with smearing, −0.001 from removing the smearing and +0.007 from the dipolar fields between the atoms (without a sample's shape). Half the change in each element's spin–orbit energy is Fe +0.001, Ni +0.043. That splits what two elements cause together equally between them, and would add up to the first part if second order were exact.", "Orbital moments are means over a site's atoms, projected on orthogonalised (Löwdin) atomic orbitals, in second variation, and positive where parallel to the atom's spin.", "The dipolar part is summed over the spin density of the run without spin–orbit coupling. It leaves out each atom's field on itself, taking an atom to be all the points that lie nearest to it. With touching spheres as the atoms, it would be +0.006 meV per magnetic atom, in place of +0.007.", "In its projected form, r²SCAN sees the spin density only along the direction that is being tested, so a tilt of the spins away from that direction has no exchange field. Symmetry lets the spins cant when they lie along some of these directions. The projected form leaves out the energy of that canting, which can exceed the whole anisotropy, and reverse its sign.", "The finest k-mesh has 3,000 points. The directions' energies are summed on it by tetrahedra, which have no smearing but converge more slowly with the k-mesh. The density, the spin and orbital moments and the elements' shares have a Gaussian smearing of 0.1 eV. The PAW data and the cutoff, of 561 eV, are the defaults of the DFT code.", "The remaining notes are on the crystal's structure and ground state.", "Another structure of this formula, one from Alexandria in space group I4/mmm, lies 58 meV per atom below the crystal."]}, "run_times": {"this_property": ["r²SCAN single point (9 atoms, 375 k-points, spin-polarised): 67 s on 4 vCPUs (Intel Xeon).", "NumPy and SciPy, dipolar sum over the spin density: 11 s on 4 vCPUs (Intel Xeon).", "r²SCAN single point with force-theorem magnetic anisotropy, continued from the converged state (9 atoms, 375 k-points, 3,000-point k-mesh for the non-self-consistent bands, spin-polarised): 11 min on 4 vCPUs (Intel Xeon).", "Together these used 51 vCPU-minutes."]}}